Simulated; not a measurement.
{"formula": "Ti2C", "space_group": "Pbcn", "property": "electric field gradients and quadrupole couplings", "method": {"name": "r²SCAN", "program": "dft", "known_error": "In our tests on 74 crystals, 83 quadrupole couplings of various elements lay typically 10% from the measured ones, and within 25% four times in five, though small ones can be far off."}, "notes": ["The gradients are for atoms at rest. Vzz is the tensor's principal value of largest size. A coupling is the size of eQVzz/h, for the isotope's tabulated quadrupole moment Q (Stone, IAEA, INDC(NDS)-0833, 2021)."], "caution": "Some of these results are doubtful; see the notes after them.", "structure": {"cell": {"a": 4.938, "b": 5.945, "c": 5.324}, "sites": [["Ti", "8d", 0.2375, 0.1227, 0.0826], ["C", "4c", 0, 0.8663, 0.25]], "relaxed_in": "r²SCAN", "starting_structure": "a calculated one from the Alexandria database"}, "values": {"sites": {"Ti": {"Vzz_1e21_V_per_m2": 7.09, "asymmetry": 0.87, "Vzz_axis": "at 87° to its shortest bond (to C)", "isotope": "49Ti", "quadrupole_coupling_size_MHz": 42.3, "highest_NQR_line_MHz": 8.34}, "C": {"Vzz_1e21_V_per_m2": -0.42, "asymmetry": 0.64}}}, "ground_state": {"method": "r²SCAN", "program": "dft", "energy_above_hull_meV_per_atom": 67, "magnetic_order": "none"}, "notes_on_the_results": {"notes": ["At C, a coarser mesh of k-points may change the gradient by up to a quarter, or by 0.04 × 10²¹ V/m² where it is small.", "Where the asymmetry is near 1, Vzz's sign and axis say little.", "The remaining notes are on the crystal's structure and ground state.", "Another structure of this formula, one from the Materials Project in space group Fd-3m, lies 62 meV per atom below the crystal."]}, "run_times": {"this_property": ["r²SCAN single point with electric field gradients (12 atoms, 1,188 k-points): 14 s on 16 vCPUs (AMD EPYC).", "r²SCAN single point with electric field gradients (12 atoms, 560 k-points): 23 s on 4 vCPUs (AMD EPYC).", "Together these used 5.3 vCPU-minutes."]}}